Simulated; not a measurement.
{"formula": "BeCoI4", "space_group": "I-4", "property": "magnetic ground state among collinear orders", "method": {"name": "r²SCAN+U+rVV10 (U = 2.3 eV on Co)", "program": "dft", "known_error": "On oxides and halides with a U in our tests, it told rightly whether a magnet has a net moment or is an antiferromagnet in 158 of 184, missed measured ordered moments by 0.3 μB on average, and gave an order to 10 of 11 that really have none. Its competing phases and elements may have used any of our builds. Put on one zero, their energies agreed within 0.13 meV per atom in nine of ten, but about one magnetic run in fifty ended in another state."}, "notes": ["The moments are spins alone, and a site's is that within a sphere whose radius is about 0.4 of its atom's shortest bond.", "The values with spin–orbit coupling rest on a further run, with no atom moved and the spins started along c. All the others leave it out.", "In our tests on five chlorides and bromides, the gap in r²SCAN with a U was up to 1.5 eV too narrow.", "With spin–orbit coupling a gap in r²SCAN+U+rVV10 is usually too narrow, so it needn't be nearer the real one than the gap without."], "caution": "Some of these results are doubtful; see the notes after them.", "structure": {"cell": {"a": 6.094, "c": 11.046}, "sites": [["Be", "2a", 0, 0, 0], ["Co", "2c", 0, 0.5, 0.25], ["I", "8g", 0.2381, 0.2309, 0.1209]], "relaxed_in": "r²SCAN+U+rVV10 (U = 2.3 eV on Co)", "starting_structure": "a calculated one from the Alexandria database"}, "values": {"magnetic_order": "antiferromagnetic", "kind_of_order_is_decided_in_this_method": true, "net_moment_μB_per_formula_unit": 0.0, "site_moments_μB": {"Co": [2.59, -2.59], "I": [0.03, -0.03]}, "with_spin_orbit": {"sizes_of_spin_moments_μB": {"Co": 2.58}}, "without_it_on_the_same_k_points": {"sizes_of_spin_moments_μB": {"Co": 2.59}}, "list_of_orders": [{"order": "the ground state's order (spins opposed in half of the Co–Co pairs at 6.09 Å and half at 7.01 Å)", "energy_meV_per_magnetic_atom": -0.9}, {"order": "spins opposed in none of the Co–Co pairs at 6.09 Å and all at 7.01 Å", "energy_meV_per_magnetic_atom": -0.3}, {"order": "spins opposed in all of the Co–Co pairs at 6.09 Å and half at 7.01 Å", "energy_meV_per_magnetic_atom": -0.2}, {"order": "parallel spins", "energy_meV_per_magnetic_atom": 0}]}, "ground_state": {"method": "r²SCAN+U+rVV10", "program": "dft", "energy_above_hull_meV_per_atom": 6}, "notes_on_the_results": {"notes": ["By their coarse meshes of k-points, the list's energies can be several meV off.", "The lowest orders that were compared lie within 1 meV per magnetic atom of each other, so in this method the crystal would order only below about 10 K, if at all, unless other pairs of spins couple more strongly.", "Spins are opposed in half of the Co–Co pairs at 6.09 Å and in half at 7.01 Å. The spins form alternating (101) layers, 5.3 Å apart. With its spins parallel, the net moment is 3.00 μB per formula unit, which counts the spin outside the spheres too.", "This is the lowest state found from five collinear starts. The list's distances and energies, per Co, are from rougher runs with fewer k-points, on the structure relaxed from parallel spins. With the full k-points, and relaxed only where that promised a gain, this state lies 0.9 meV per Co below parallel spins. Relaxing this order promised next to no gain, so its structure is the one to which the parallel start relaxed. The list leaves out the state without moments, which lies at +3151.", "The electrons with a U may settle in several states, and this is the lowest that a search found in this cell."]}}